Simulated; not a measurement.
{"formula": "Ba2Se3", "space_group": "C2/m", "property": "phonon spectrum", "method": {"name": "harmonic phonons by finite displacements in r²SCAN+rVV10", "program": "The DFT code for the forces and phonopy 4.13 for the interpolation, with our own scripts for the force constants and sums", "known_error": "In our tests of r²SCAN on insulators without moments, the highest optical frequency at Γ, without any longitudinal shift, was typically 1.3% from the measured one (91 crystals) and the entropy at 298 K 1.2% (62), with nine in ten within about 6 and 4%, but one soft polar mode was 30% too low."}, "notes": ["The force constants are from frozen waves at 12 distinct wavevectors, on a superlattice that is at least 13 Å across.", "The LO–TO splitting is from Born charges and ε∞ found by perturbation theory with r²SCAN.", "The optical frequencies at Γ are without the shift of the longitudinal modes.", "The sums over the modes are given whether or not the crystal survives to each temperature, and leave out anharmonicity and thermal expansion.", "An instability between the calculated wavevectors could be missed, as could a weak one to a uniform strain.", "The Debye temperature is that of a Debye spectrum with the same mean frequency, and can lie far from the usual one, which rests on the sound waves.", "Wavevectors q are in the reciprocal axes of the conventional cell.", "The remaining notes are on the crystal's structure and ground state.", "The gap in r²SCAN+rVV10 is typically 20 to 30% too narrow, by our tests."], "caution": "Some of these results are doubtful; see the notes after them.", "values": {"has_imaginary_modes": false, "highest_frequency_cm-1": 185, "optical_frequencies_at_gamma_cm-1": [50, 52, 71, 87, 94, 99, 113, 116, 140, 150, 154, 156], "highest_longitudinal_frequency_at_gamma_cm-1": 185, "frequencies_at_zone_boundary_cm-1": {"q = (0, 0, 1/2)": [13, 37, 38, 50, 73, 81, 82, 98, 104, 124, 138, 144, 152, 161, 172], "q = (1/2, 1/2, 1/2)": [17, 37, 54, 68, 77, 87, 94, 105, 119, 124, 127, 134, 137, 158, 160], "q = (1, 0, 1/2)": [22, 52, 54, 61, 86, 88, 97, 105, 106, 115, 123, 140, 141, 153, 156], "q = (1, 0, 0)": [29, 34, 59, 61, 67, 76, 81, 96, 105, 107, 123, 138, 143, 150, 156], "q = (1/2, 1/2, 0)": [31, 57, 58, 59, 70, 81, 98, 108, 116, 119, 133, 133, 145, 153, 160]}, "dispersion_cm-1": {"(ζ, 0, 0)": {"ζ = 0": [0, 0, 0, 52, 66, 71, 87, 99, 113, 116, 140, 150, 153, 154, 174], "ζ = 1/4*": [8, 10, 36, 55, 55, 74, 90, 100, 113, 116, 140, 150, 152, 154, 171], "ζ = 1/2*": [19, 27, 53, 60, 64, 74, 84, 102, 113, 114, 140, 142, 147, 154, 163], "ζ = 3/4*": [26, 41, 57, 63, 65, 73, 90, 96, 104, 111, 128, 140, 144, 152, 157], "ζ = 1": [29, 34, 59, 61, 67, 76, 81, 96, 105, 107, 123, 138, 143, 150, 156]}, "(0, ζ, 0)": {"ζ = 0": [0, 0, 0, 50, 52, 71, 87, 94, 113, 116, 126, 140, 154, 156, 182], "ζ = 1/4*": [6, 27, 34, 50, 72, 74, 86, 101, 108, 117, 128, 132, 153, 157, 172], "ζ = 1/2*": [19, 36, 47, 64, 77, 85, 98, 101, 111, 117, 127, 127, 145, 155, 155], "ζ = 3/4*": [25, 39, 56, 61, 76, 87, 91, 94, 100, 114, 119, 137, 141, 152, 155], "ζ = 1": [29, 34, 59, 61, 67, 76, 81, 96, 105, 107, 123, 138, 143, 150, 156]}, "(0, 0, ζ)": {"ζ = 0": [0, 0, 0, 52, 60, 71, 87, 99, 104, 113, 140, 150, 151, 154, 185], "ζ = 1/8*": [8, 10, 23, 51, 56, 72, 89, 99, 107, 112, 140, 150, 151, 155, 184], "ζ = 1/4*": [14, 20, 45, 48, 51, 73, 92, 99, 108, 114, 139, 147, 151, 157, 180], "ζ = 3/8*": [15, 29, 44, 49, 65, 74, 91, 99, 105, 121, 138, 145, 152, 159, 175], "ζ = 1/2": [13, 37, 38, 50, 73, 81, 82, 98, 104, 124, 138, 144, 152, 161, 172]}}, "density_of_states": {"bin_width_cm-1": 10, "percent_of_modes": [0, 1, 4, 5, 4, 8, 7, 6, 6, 9, 8, 8, 5, 8, 6, 11, 3, 1, 0]}, "mean_frequency_cm-1": 99, "mean_frequency_by_element_cm-1": {"Ba": 83, "Se": 110}, "debye_temperature_of_the_mean_frequency_K": 190, "widest_gap_cm-1": 0, "zero_point_energy_meV_per_atom": 18.4, "vibrational_free_energy_meV_per_atom": {"50 K": 17, "100 K": 9, "200 K": -22, "298 K": -65, "600 K": -241, "1000 K": -535}, "vibrational_entropy_J_per_K_mol_atoms": {"50 K": 9.3, "100 K": 21.4, "200 K": 37.0, "298 K": 46.6, "600 K": 63.9, "1000 K": 76.6}, "isochoric_heat_capacity_J_per_K_mol_atoms": {"50 K": 13.6, "100 K": 20.7, "200 K": 23.8, "298 K": 24.4, "600 K": 24.8, "1000 K": 24.9}, "isochoric_specific_heat_at_298_K_J_per_g_K": 0.238, "mean_on_site_force_constant_N_per_m": {"Ba": 65, "Se": 64}, "rms_displacement_along_one_axis_at_298_K_Å": null, "rms_displacement_along_one_axis_at_0_K_Å": {"Ba": 0.043, "Se": 0.052}, "rms_displacement_by_axis_at_298_K_Å": null}, "structure": {"cell": {"a": 8.2, "b": 6.224, "c": 6.689, "beta": 100.14}, "sites": [["Ba", "4i", 0.3171, 1, 0.7666], ["Se", "2a", 0, 1, 0], ["Se", "4i", 0.287, 1, 0.2739]], "relaxed_in": "r²SCAN+rVV10", "starting_structure": "a calculated one from the Alexandria database"}, "ground_state": {"method": "r²SCAN+rVV10", "program": "dft", "energy_above_hull_meV_per_atom": 70, "magnetic_order": "none"}, "notes_on_the_results": {"notes": ["The zone's boundary is listed only where a wave doubles the cell. The softest mode there has 58% of its kinetic energy on Se and 42% on Ba, and moves the atoms mostly along a. Se moves furthest.", "The spectrum has no gap wider than 6 cm⁻¹.", "In the interpolation, a few waves near zero frequency give 14% of the atoms' mass-weighted mean square displacement when warm. So the displacements at 298 K are unsettled and may be far off, and those at 0 K and the sums at 50 to 200 K are less sure than the rest.", "The dispersion's lines are in the reciprocal axes of the conventional cell, and run from Γ up to the wave that doubles the primitive cell. A point with * is interpolated, which is least sure for the lowest branches, and can make a real mode imaginary. At ζ = 0 the longitudinal modes have their shift for that direction. Here the interpolation may well make the lowest modes too soft.", "The remaining notes are on the crystal's structure and ground state.", "The crystal's relaxation began in space group P-1 with 5 atoms in the primitive cell, and ended within 0.03 Å of the higher symmetry of space group C2/m."]}, "run_times": {"this_property": ["r²SCAN+rVV10 single point, 18 runs (5 atoms): from 10 s (144 k-points) to 27 s (160 k-points) on 4 vCPUs (AMD EPYC), summing to 5.2 min.", "r²SCAN+rVV10 single point, 119 runs: from 5 s (10 atoms, 72 k-points) to 48 s (40 atoms, 20 k-points) on 16 vCPUs (AMD EPYC), summing to 38 min.", "r²SCAN DFPT permittivity and Born charges with their ground state (5 atoms, 90 k-points, 7×7×7 k-mesh for the density and further k-points of its own for the field's response): 61 s on 16 vCPUs (AMD EPYC).", "phonopy, phonon spectrum and thermal properties from given force constants, 2 runs (5 atoms): 2 s each on 4 vCPUs (AMD EPYC).", "phonopy, phonon density of states from given force constants (5 atoms): 2 s on 4 vCPUs (AMD EPYC).", "phonopy, phonon dispersion from given force constants (5 atoms): 1 s on 4 vCPUs (AMD EPYC).", "Together these used 11 vCPU-hours."]}}